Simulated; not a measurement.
{"formula": "BaCaAgF7", "space_group": "P2_1/c", "property": "Bader charges", "method": {"name": "r²SCAN, with Bader's analysis of the density", "program": "our DFT code", "known_error": "In our tests on over 100 crystals, our DFT code's and VASP's mean charges of an element differed by 0.01 e in the median, and by about 0.3 e at most, in perchlorates, where our DFT code's match a calculation with all the electrons."}, "notes": ["Sites are numbered by element in the order of the structure's list, and are given only where an element's atoms differ by 0.05 e or more.", "A Bader charge is not an oxidation state: in a salt it's usually smaller, and in an alloy it also counts how the atoms share the space.", "Our own script averages the atoms' charges, and gives any maximum of the density on a bond between two like atoms of a non-metal or metalloid to those atoms.", "The remaining notes are on the crystal's structure and ground state.", "r²SCAN can choose the wrong magnetic order, or give one to a crystal that really has none."], "caution": "The crystal's structure or ground state is in some doubt; see the notes after the results.", "structure": {"cell": {"a": 5.692, "b": 10.957, "c": 9.592, "beta": 91.37}, "sites": [["Ag", "4e", 0.1944, 0.1558, 0.2957], ["Ba", "4e", 0.2742, 0.6526, 0.5225], ["Ca", "4e", 0.2941, 0.0721, 0.6408], ["F", "4e", 0.0016, 0.1941, 0.7239], ["F", "4e", 0.0836, 0.0536, 0.1268], ["F", "4e", 0.1112, 0.6088, 0.102], ["F", "4e", 0.2846, 0.2386, 0.4829], ["F", "4e", 0.3442, 0.0074, 0.3993], ["F", "4e", 0.4123, 0.017, 0.8519], ["F", "4e", 0.4958, 0.2455, 0.2245]], "relaxed_in": "r²SCAN", "starting_structure": "a calculated one from the Alexandria database"}, "values": {"mean_charges_e": {"Ag": 1.56, "Ba": 1.76, "Ca": 1.69, "F": -0.72}, "charges_of_unlike_sites_e": {"F1": -0.69, "F2": -0.69, "F3": -0.7, "F4": -0.69, "F5": -0.7, "F6": -0.83, "F7": -0.7}, "mean_basin_volumes_Å3": {"Ag": 12.4, "Ba": 24.2, "Ca": 11.7, "F": 14.5}}, "ground_state": {"method": "r²SCAN", "program": "our DFT code", "energy_above_hull_meV_per_atom": 48, "magnetic_order": "antiferromagnetic"}, "notes_on_the_results": {"notes": ["The remaining notes are on the crystal's structure and ground state.", "Without a U, the gap in r²SCAN of a compound with moments on an open d shell can be several times too narrow."]}, "run_times": {"this_property": ["Our DFT code, r²SCAN single point with Bader charges (40 atoms, 72 k-points, spin-polarised): 60 s on 16 vCPUs (AMD EPYC)."]}}